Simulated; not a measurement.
{"formula": "PbSe", "space_group": "Fm-3m", "property": "band gap under pressure", "method": {"name": "r²SCAN+rVV10, from cells of slightly less and more volume with the shape and atoms relaxed, at 0 K", "program": "dft", "known_error": "In our tests of r²SCAN on nine mostly stiff crystals without moments, the gap's dE/d ln V was on average 1.0 eV from the measured one and its dE/dP 7 meV per GPa, though a soft crystal's error per GPa can be many times that."}, "notes": ["The remaining notes are on the crystal's structure and ground state.", "Without spin–orbit coupling, the gap in r²SCAN+rVV10 of a compound of Pb, Bi or Po can be far wider than the real one, as it is in PbTe and Bi₂Te₃.", "With spin–orbit coupling a gap in r²SCAN+rVV10 is usually too narrow, so it needn't be nearer the real one than the gap without."], "caution": "Some of these results are doubtful; see the notes after them.", "values": {"gap_slope_with_pressure_meV_per_GPa": -63.0, "gap_slope_with_log_volume_eV": 3.41, "least_direct_gap_slope_with_log_volume_eV": 3.41, "hydrostatic_bulk_modulus_GPa": 54.2}, "measured": ["The measured bulk modulus is 47.9 GPa, at 298 K, by neutron diffraction under pressure, on a powder (Knight et al., 2022).", "Another published value of the bulk modulus is 54.1 GPa, at 300 K (quoted by Zhang et al., Physical Review B, 2009).", "A bulk modulus that is fitted to volumes under pressure depends on how fast the fit lets it rise with pressure, and can be off by several per cent. At room temperature it also tends to lie below its value at 0 K.", "Crystals usually soften as they warm, so a modulus that is measured at room temperature tends to lie below the true one at 0 K.", "Measured: bulk modulus 54 GPa (clausthalite).", "Measured: bulk modulus 50 GPa.", "Measured: bulk modulus 48.5 GPa.", "Measured: pressure slope of the gap -80 meV/GPa.", "Measured: pressure slope of the gap -91 meV/GPa (conduction minimum at L)."], "structure": {"cell": {"a": 6.14}, "sites": [["Pb", "4a", 0, 0, 0], ["Se", "4b", 0.5, 0.5, 0.5]], "relaxed_in": "r²SCAN+rVV10", "starting_structure": "a calculated one from the Open Quantum Materials Database"}, "ground_state": {"method": "r²SCAN+rVV10", "program": "dft", "energy_above_hull_meV_per_atom": 0, "band_gap_eV": 0.56, "band_gap_with_spin_orbit_eV": 0.0, "magnetic_order": "none"}, "notes_on_the_results": {"notes": ["With 2% less and more volume (steps of 0.02 in ln V), and the shape and atoms relaxed, the pressure changes by +1.13 and −1.04 GPa, which is a bulk modulus of 54.2 GPa.", "The r²SCAN+rVV10 gap changes by −70 meV when squeezed and by +66 meV when stretched, so dE/d ln V is 3.41 eV and dE/dP is −63.0 meV per GPa.", "The gap stays direct, so the least direct gap has nearly the same slope.", "Spin–orbit coupling closes the gap in r²SCAN+rVV10, so these values, which leave it out, may be far off.", "The remaining notes are on the crystal's structure and ground state.", "The crystal's relaxation moved far from the starting structure.", "The crystal's relaxation began in space group I4/mmm with 6 atoms in the primitive cell, and ended within 0.03 Å of the higher symmetry of space group Fm-3m.", "An estimate puts this formula's other structure higher. It rests on a stored DFT result in the DFT code's r²SCAN+rVV10."]}, "run_times": {"this_property": ["r²SCAN+rVV10 relaxation in a fixed cell, 3 runs (2 atoms, 9×9×9 k-mesh, 1 step): 6 s each on 4 vCPUs (Intel Xeon), summing to 18 s.", "r²SCAN+rVV10 single point with band energies, 3 runs (2 atoms, 7×7×7 k-mesh, bands at 33 k-points): 4 to 5 s each on 4 vCPUs (Intel Xeon), summing to 14 s.", "Together these used 2.1 vCPU-minutes."]}}